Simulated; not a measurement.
{"formula": "Nb2P", "space_group": "Pmma", "property": "relaxed structure and formation energy", "method": {"name": "r²SCAN", "program": "dft", "known_error": "On compounds other than oxides and halides in our tests, it missed measured formation enthalpies by 0.06 eV per atom and volumes by 1.6% on average. Its competing phases and elements may have used any of our builds. Put on one zero, their energies agreed within 0.13 meV per atom in nine of ten, but about one magnetic run in fifty ended in another state."}, "notes": ["A learned potential took the relaxation's first steps, and DFT finished it. No distortion of lower symmetry was looked for, except any that an order of spins or orbitals brings, so the crystal may be unstable against one.", "The hull is built from a list of measured and predicted phases of these elements, in the same method. Most of those were relaxed by a learned potential and then loosely by DFT, which in a few left the potential's cell as it was.", "In our tests the cohesive energies of 22 transition metals missed by 0.4 eV per atom on average, and a compound carries its elements' errors in proportion.", "The states at the Fermi level are averaged over about 0.1 eV.", "A label such as Nb1 counts that element's sites, in the structure's order.", "The formation energy is relative to bcc Nb and black P (measured enthalpies usually start from red P or else from white P, which lies higher)."], "values": {"formation_energy_eV_per_atom": -0.931, "energy_above_hull_meV_per_atom": 0, "cohesive_energy_eV_per_atom": 6.35, "band_gap_eV": 0.0, "states_at_fermi_level_per_eV_per_atom": 0.41, "unenhanced_sommerfeld_coefficient_mJ_per_K2_per_mol_of_atoms": 0.96, "density_g_per_cm3": 7.51, "volume_Å3_per_atom": 15.97, "magnetic_order": "none", "dimensions_of_bonding": 3, "is_polar": false, "nearest_neighbours_Å": {"Nb–P": 2.46}, "neighbours": {"Nb1": "4 P (2 at 2.58 and 2 at 2.66 Å) and 10 Nb (4 at 2.82, 4 at 3.10 and 2 at 3.45 Å)", "Nb2": "4 P (2 at 2.51 and 2 at 2.76 Å) and 10 Nb (4 at 2.94, 4 at 2.99 and 2 at 3.45 Å)", "Nb3": "3 P (2 at 2.63 and 1 at 2.74 Å) and 11 Nb at 2.92 to 3.45 Å", "Nb4": "4 P at 2.65 Å and 12 Nb (6 at 2.97 to 3.07 and 6 at 3.44 to 3.45 Å)", "Nb5": "2 P at 2.65 Å and 11 Nb at 2.86 to 3.45 Å", "Nb6": "4 P (2 at 2.49 and 2 at 2.62 Å) and 10 Nb at 2.90 to 3.45 Å", "Nb7": "5 P (2 at 2.58, 2 at 2.60 and 1 at 2.96 Å) and 11 Nb at 2.91 to 3.51 Å", "Nb8": "5 P (4 at 2.61 and 1 at 2.87 Å) and 11 Nb at 2.90 to 3.51 Å", "Nb9": "5 P (1 at 2.47, 2 at 2.55 and 2 at 2.61 Å) and 10 Nb at 2.82 to 3.46 Å", "Nb10": "4 P (2 at 2.60 and 2 at 2.62 Å) and 12 Nb at 3.04 to 3.46 Å", "Nb11": "5 P (1 at 2.46 and 4 at 2.54 Å) and 10 Nb at 2.92 to 3.45 Å", "Nb12": "3 P (2 at 2.51 and 1 at 2.67 Å) and 11 Nb at 2.86 to 3.45 Å", "P1, P2 and P5": "9 Nb at 2.49 to 2.96 Å", "P3": "8 Nb at 2.54 to 2.63 Å", "P4": "7 Nb at 2.46 to 2.61 Å"}, "lowest_mixture_of_other_formulas": [{"formula": "Nb7P4", "space_group": "C2/m", "share_of_atoms": 0.733, "formation_energy_eV_per_atom": -0.972, "structure_is_from": "the Materials Project"}, {"formula": "Nb3P", "space_group": "P4_2/n", "share_of_atoms": 0.267, "formation_energy_eV_per_atom": -0.727, "structure_is_from": "the Materials Project"}], "energy_above_that_mixture_meV_per_atom": -24}, "measured": ["Measured: volume 15.89 Å³/atom (diffraction)."], "structure": {"cell": {"a": 18.019, "b": 3.452, "c": 13.863}, "sites": [["Nb", "2a", 0, 0, 0], ["Nb", "2d", 0, 0.5, 0.5], ["Nb", "2e", 0.25, 0, 0.1119], ["Nb", "2e", 0.25, 0, 0.6136], ["Nb", "2e", 0.25, 0, 0.8808], ["Nb", "2f", 0.25, 0.5, 0.4391], ["Nb", "4i", 0.062, 0, 0.6566], ["Nb", "4i", 0.1208, 0, 0.4305], ["Nb", "4j", 0.0007, 0.5, 0.8387], ["Nb", "4j", 0.1428, 0.5, 0.9959], ["Nb", "4j", 0.1625, 0.5, 0.238], ["Nb", "4j", 0.1649, 0.5, 0.7593], ["P", "2e", 0.25, 0, 0.3098], ["P", "4i", 0.1034, 0, 0.8632], ["P", "4i", 0.1046, 0, 0.127], ["P", "4j", 0.0455, 0.5, 0.3292], ["P", "4j", 0.1438, 0.5, 0.5683]], "relaxed_in": "r²SCAN", "before_relaxation": {"source": "a calculated one from the Materials Project", "space_group": "Pmma", "cell": {"a": 18.089, "b": 3.463, "c": 13.924}, "sites": [["Nb", "2a", 0, 0, 0], ["Nb", "2d", 0, 0.5, 0.5], ["Nb", "2e", 0.25, 0, 0.112], ["Nb", "2e", 0.25, 0, 0.6137], ["Nb", "2e", 0.25, 0, 0.8811], ["Nb", "2f", 0.25, 0.5, 0.4391], ["Nb", "4i", 0.0619, 0, 0.6565], ["Nb", "4i", 0.1206, 0, 0.4306], ["Nb", "4j", 0.0009, 0.5, 0.8386], ["Nb", "4j", 0.1436, 0.5, 0.9962], ["Nb", "4j", 0.1624, 0.5, 0.2382], ["Nb", "4j", 0.1649, 0.5, 0.7594], ["P", "2e", 0.25, 0, 0.3099], ["P", "4i", 0.1036, 0, 0.8635], ["P", "4i", 0.1045, 0, 0.1274], ["P", "4j", 0.0455, 0.5, 0.3292], ["P", "4j", 0.1438, 0.5, 0.5685]]}}, "notes_on_the_results": {"notes": ["Through its 2 to 5 P, each Nb shares a face with 0 to 1 Nb, edges with 0 to 11 Nb, and corners with 12 to 16 Nb (Nb–P–Nb 67 to 142°).", "Learned potentials relaxed some other structures of this formula and put them higher, and DFT didn't calculate them, so one may still be lower. The nearest are in space groups Pnnm and Pnma, and are estimated to lie about 10 and 35 meV per atom higher.", "The relaxed crystal is itself among the listed phases, one from the Materials Project, and the Materials Project or the COD lists a sample in its space group.", "No lower state came from starting with parallel or opposed spins."]}, "run_times": {"relaxation_and_ground_state": ["The learned potential PET-MAD, first guess at the structure, which DFT may not use (54 atoms): 21 s on 4 vCPUs (AMD EPYC).", "r²SCAN single point, 16 runs: from 18 s (54 atoms, 48 k-points, light settings) to 2.3 min (108 atoms, 24 k-points, spin-polarised, light settings) on 16 vCPUs (AMD EPYC), summing to 12 min.", "r²SCAN relaxation (54 atoms, 56 k-points, 5 steps): 47 s on 16 vCPUs (AMD EPYC).", "r²SCAN single point with band energies (54 atoms, 72 k-points, bands at 72 k-points): 75 s on 16 vCPUs (AMD EPYC).", "Together these used 3.9 vCPU-hours."]}}